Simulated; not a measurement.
{"formula": "MgHgTe2", "space_group": "I-42d", "property": "point defect", "of": {"defect": "Li on Mg's site"}, "method": {"name": "HSE06 supercell at one k-point, with the atoms held where r²SCAN+rVV10 left them after a search in PBEsol, and corrected for its size", "program": "VASP 6.6.1, with our DFT code for the band gap and the permittivities, and pydefect 0.10.1 for the correction"}, "notes": ["Charges from +1 to −1 were calculated, in a supercell of 48 atoms whose images lie 12.1 Å apart. There, at one mean-value k-point, away from Γ, VASP relaxed nine defect structures with PBEsol, and then, with r²SCAN+rVV10, the best at each charge that the defect held. A relaxation stops, often at its first step in the second functional, once it is predicted to gain under 4 meV more in the first or 8 meV in the second, and that gain is counted. One that runs out of steps may have up to 50 meV left. The size correction (after Kumagai and Oba) uses a static permittivity of 12.3 to 13.8 by axis.", "This Li has no valence electron left to give once the defect's charge is −1, so at +1 the further holes are on the host's atoms. Only the nearest neighbours are listed, so longer bonds may be left out.", "The remaining notes are on the crystal's structure and ground state.", "The gap in r²SCAN+rVV10 is typically 20 to 30% too narrow, by our tests.", "With spin–orbit coupling a gap in r²SCAN+rVV10 is usually too narrow, so it needn't be nearer the real one than the gap without."], "caution": "Some of these results are doubtful; see the notes after them.", "values": {"host_band_gap_eV": 1.63, "stable_charges": [1, -1], "transition_levels": [{"charges": "+1/-1", "above_valence_band_eV": 0.33, "below_conduction_band_eV": 1.3}]}, "structure": {"cell": {"a": 6.464, "c": 13.029}, "sites": [["Mg", "4a", 0, 0, 0], ["Hg", "4b", 0, 0, 0.5], ["Te", "8d", 0.2431, 0.25, 0.125]], "relaxed_in": "r²SCAN+rVV10", "starting_structure": "a calculated one from the Alexandria database"}, "ground_state": {"method": "r²SCAN+rVV10", "program": "our DFT code", "energy_above_hull_meV_per_atom": 15, "magnetic_order": "none"}, "notes_on_the_results": {"notes": ["VASP then ran HSE06 on three of the defect's structures and on the perfect cell, with the atoms held. Those are the states that were stable in r²SCAN or might become so, and the hybrid hasn't tested any other charge. The valence-band top is the perfect cell's highest level, moved by r²SCAN's step from its k-point to the true top, and the gap of 1.6 eV is HSE06's by our DFT code. These values leave out spin–orbit coupling, which narrows the ground state's gap by 0.24 eV.", "As the Fermi level rises through the gap, the defect's charge goes from +1 to −1. (+1/−1) lies 0.33 eV above the valence-band top and 1.30 eV below the conduction-band bottom. It takes more than one electron at once (negative U), and there the charge 0 lies 0.28 eV higher.", "Counting from the valence-band top, the study from r²SCAN+rVV10's energies, in the same gap, has (+1/−1) at 0.20 eV.", "At a charge of −1, it has 4 Te at 2.69 Å, where Mg had 4 Te at 2.78 Å. At a charge of +1, it has 4 Te at 2.61 to 2.77 Å, where Mg had 4 Te at 2.78 Å, and lies 0.5 Å off the site, and 2 Te atoms have moved 0.9 Å off their sites, and two Te have formed a bond of 2.84 Å.", "Another form of this crystal is 3 meV per atom lower, so this one may be unstable to a distortion that this supercell can't hold."], "on_the_method": {"known_error": "Only two deep acceptors' levels were checked, which were 0.06 and 0.13 eV deeper than measured."}}, "run_times": {"this_property": ["Our DFT code, r²SCAN single point, 2 runs (8 atoms): 9 s (32 k-points) and 13 s (147 k-points) on 4 vCPUs (AMD EPYC).", "Our DFT code, r²SCAN single point with band energies, 3 runs (8 atoms): from 9 s (32 k-points, bands at 3 k-points) to 14 s (75 k-points, bands at 4 k-points) on 4 vCPUs (AMD EPYC), summing to 36 s.", "Our DFT code, HSE06 single point (8 atoms, 75 k-points): 50 s on 16 vCPUs (AMD EPYC).", "Our DFT code, r²SCAN DFPT Γ-point phonons, permittivity and Born charges with their ground state (8 atoms, 75 k-points, further k-points of its own for the field's response): 32 s on 16 vCPUs (AMD EPYC).", "pydefect, finite-size charge corrections, 10 runs: 2 to 3 s each on 4 vCPUs (AMD EPYC), summing to 22 s.", "Its runs, timed or not, include those on the perfect crystal, and the semilocal search for the defect's structures."]}}